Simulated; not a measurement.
{"property": "adsorption energy", "adsorbate": "Ta(NtBu)(NEt2)3", "adsorbate_name": "(tert-butylimido)tris(diethylamido)tantalum", "adsorbate_formula": "C16H39N4Ta", "surface": "TiN(111), with a full layer of O in the places of the next N", "series": ["Adsorption of compounds of Ta on TiN(111), with a full layer of O in the places of the next N, changing the ligands", "Adsorption of Ta(NtBu)(NEt2)3 on TiN(111), changing how the surface is ended"], "definition": "The energy of the slab with one adsorbate, less those of the relaxed clean slab and the free adsorbate, so that a negative one means binding. It has no zero-point, thermal or spin–orbit term.", "method": "Plane-wave PAW DFT, with a dipole correction and Gaussian smearing of 0.2 eV, extrapolated to none. r²SCAN+rVV10 relaxed the slabs at a cutoff of 570 eV with a shifted 2×2 mesh, and their energies are single points with a shifted 3×3 mesh. rev-vdW-DF2 and vdW-DF2 each relaxed the lowest structure and its references again, with no search of its own (so a looser form may be lower in it) and with the slab scaled to its own lattice, at 510 eV (570 for vdW-DF2). The free adsorbate is in a box, at Γ with 0.01 eV of smearing, relaxed from a conformer that the learned potential OrbMol chose. The DFT code's cutoffs are the middle of a smooth edge, and its single points have its search for lower electronic states. The slab's runs have no spin.", "slab": "The slab was cut from the bulk crystal, with 7 atomic layers, of which 4 are Ti. The lowest 3 are held at the bulk's places. A held layer of O covers its back. Its pattern was then repeated in a wider cell. Its cell has 76 Ti, 57 N and 38 O, and one adsorbate on one side, which is 0.68 per nm².", "search": "The learned potential PET-MAD with D3 and another learned potential proposed poses from 240 starts and 48 further moves. DFT took a few steps in 10 trials, and went on to relax 3. The search was for the whole molecule, and didn't look for its reactions, whose products may lie much lower. Starts were put in contact, so a barrier may lie between the gas and a structure here.", "known_errors": "This sort of face wasn't checked against measurements. On others r²SCAN+rVV10 mostly bound small adsorbates too strongly, with mean errors of 23% for atoms, radicals and CO on bare metals, 31% for other molecules there and 41% on bare conducting compounds. Against the RPA on its own structures, on Cu, Ru, Mo and TiN, r²SCAN+rVV10 bound molecules more strongly by 0.42 eV on average (44%, in 38 cases), and atoms and radicals by 0.45 eV (12%, in 17). rev-vdW-DF2 did so by 21% and 13%. In 70 random cases, two searches that were at least as thorough as this one differed by over 0.05 eV in five (by up to 1.2 eV, or about 50%), and in a sixth only one of them found a minimum with the molecule whole. So a lower structure is missed in a few per cent or more. In 25 cases, 1.3 to 2 times the area moved the energy by 0.02 eV on average (1%), and 0.19 at most. On ten metallic faces two more held layers moved CO's and O's energies by 0.06 eV on average (2%), and by 0.13 at most.", "notes": ["The full, ordered layer is an idealised ending.", "Relaxed again without the slab, the molecule ended 0.01 eV below its first form in r²SCAN+rVV10, and the energies count from that lower one, which needn't be the lower in the other functionals."], "adsorption_energy_eV": {"r²SCAN+rVV10": -2.12, "rev-vdW-DF2": -1.82, "vdW-DF2": -2.31}, "agreement": "The 3 functionals agree on the sign. They span 0.49 eV, or 23% of r²SCAN+rVV10's value.", "in_r²SCAN+rVV10": {"geometry": {"about": "A bond here is a distance within 0.4 Å of the sum of two covalent radii, or 0.3 Å with H.", "binding": "1 of its N is bonded to 1 Ti of the surface. Within the slab 3 Ti–N bonds opened.", "bonds_to_the_surface": {"adsorbate N (which had bonds to 2 C and 1 Ta) to surface Ti (which had 3 N and 3 O among its neighbours)": {"ang": [2.07], "bond_index_ICOBI": [0.61]}}, "height_of_its_lowest_N_over_the_outermost_O_ang": 2.71, "its_most_changed_bonds_free_and_adsorbed_ang": {"Ta–N": [[2.006, 2.207], [1.995, 1.949], [1.998, 1.979], [1.777, 1.769]], "C–N": [[1.458, 1.512], [1.459, 1.503], [1.46, 1.47], [1.458, 1.468]]}, "angles_free_and_adsorbed_deg": {"at its bonded N": [[113.3, 116.2, 129.8], [110.3, 110.4, 111.0]]}, "largest_move_in_the_slab_but_for_H_ang": {"Ti": 1.61}, "shortest_distance_to_its_periodic_images_ang": 4.25}, "parts_of_the_energy_eV": {"straining_the_slab": 1.52, "straining_the_adsorbate": 0.71, "between_its_periodic_images_without_the_slab": -0.04, "joining_the_two_in_those_shapes": -4.31}, "rVV10's_term_within_the_whole_eV": -1.0, "bader_charges_e": {"net_on_the_adsorbate's_atoms": 0.28, "at_its_closest_bonds_before_and_after": {"adsorbate N (which had bonds to 2 C and 1 Ta)": [-1.25, -1.26], "surface Ti (which had 3 N and 3 O among its neighbours)": [2.09, 2.19]}}, "dipole_of_the_free_adsorbate_debye": 1.59, "work_function_clean_and_covered_eV": [5.63, 3.67], "d_band_centre_of_the_clean_site_from_the_fermi_level_eV": {"Ti": 0.69}, "other_relaxed_structures": [{"binding": "No atom of it is within bonding distance of the surface, and it has no ordinary hydrogen bond.", "energy_from_the_same_zero_eV": -1.24}], "structure": {"about": "In Å, from the slab's nearest atom, with z along the outward normal.", "cell_ang": [[13.02, 0.0, 0.0], [-6.51, 11.276, 0.0], [0.0, 0.0, 33.0]], "adsorbate": ["Ta 0.68 1.44 3.34", "C -0.35 -0.21 6.90", "C 1.00 0.14 6.25", "C 1.72 1.20 7.09", "C 1.86 -1.12 6.14", "N 0.77 0.69 4.94", "H -0.98 0.67 6.96", "H -0.20 -0.60 7.90", "H -0.87 -0.97 6.31", "H 1.91 0.82 8.10", "H 1.11 2.10 7.16", "H 2.67 1.46 6.63", "H 2.83 -0.89 5.70", "H 1.37 -1.87 5.52", "H 2.03 -1.55 7.13", "C -3.01 3.27 4.25", "C -1.53 3.27 4.60", "N -0.68 2.83 3.50", "C -0.80 3.60 2.25", "C -0.48 5.08 2.40", "H -3.33 2.28 3.89", "H -3.26 4.00 3.48", "H -3.60 3.51 5.14", "H -1.33 2.61 5.44", "H -1.23 4.28 4.91", "H -1.80 3.47 1.82", "H -0.13 3.15 1.50", "H -1.23 5.59 3.01", "H -0.45 5.56 1.43", "H 0.49 5.21 2.89", "C 3.38 4.44 2.92", "C 2.75 3.30 2.13", "N 2.50 2.08 2.91", "C 3.73 1.52 3.50", "C 4.75 1.08 2.46", "H 3.40 5.34 2.30", "H 4.41 4.23 3.20", "H 2.81 4.66 3.83", "H 3.38 3.06 1.27", "H 1.81 3.64 1.71", "H 4.18 2.25 4.18", "H 3.44 0.67 4.12", "H 5.16 1.92 1.90", "H 5.59 0.58 2.96", "H 4.31 0.38 1.75", "C 1.92 -1.52 2.39", "C 0.41 -1.49 2.42", "N -0.16 -0.15 2.06", "C -1.67 -0.17 2.16", "C -2.24 -0.48 3.53", "H 2.26 -2.54 2.60", "H 2.35 -0.87 3.15", "H 2.33 -1.24 1.42", "H 0.07 -1.72 3.44", "H -0.01 -2.25 1.75", "H -2.03 0.81 1.84", "H -2.06 -0.90 1.45", "H -3.32 -0.39 3.48", "H -2.01 -1.50 3.85", "H -1.87 0.21 4.30"], "nearest_atoms_of_the_slab": ["Ti 0.00 0.00 0.00", "O 4.11 1.98 -0.69", "O 1.35 3.16 -0.66", "O -0.69 -1.59 -0.55", "O 1.73 0.20 -0.52", "O -3.42 -0.40 -0.65", "O 2.05 -2.77 -0.66", "O -1.37 4.35 -0.68", "O -1.03 1.41 -0.51", "O 1.03 6.13 -0.67", "O 3.76 4.95 -0.67", "O 4.45 -0.99 -0.67", "O -1.72 7.32 -0.67", "Ti -0.69 5.93 -1.63", "Ti 2.70 -1.19 -1.69", "Ti -0.33 2.94 -1.70", "Ti 4.80 3.56 -1.62", "Ti -2.38 -1.75 -1.70", "O 6.84 0.79 -0.67", "O -3.77 2.57 -0.67", "O -0.35 -4.55 -0.68", "Ti 2.36 1.77 -1.69", "O -3.09 -3.36 -0.67", "Ti 5.11 0.59 -1.57", "O 6.50 3.76 -0.67", "Ti 2.04 4.71 -1.59", "Ti 0.35 -2.94 -1.69", "Ti -2.72 1.16 -1.69", "N 0.70 1.63 -2.89", "N -1.77 -0.20 -2.89", "N 1.06 -1.43 -2.89"]}}, "as_the_other_functionals_relaxed_it": {"rev-vdW-DF2": {"lattice_longer_by_percent": 0.1, "bond_from_its_N_to_Ti_ang": 2.09}, "vdW-DF2": {"lattice_longer_by_percent": 2.5, "bond_from_its_N_to_Ti_ang": 2.14}}, "orbital_levels_from_the_vacuum_eV": {"about": "An empty level within 1.2 eV of the vacuum is left out.", "r²SCAN+rVV10": {"free_adsorbate": {"highest_filled": -4.67}}}, "runs_below": "They are those on the slab with its adsorbate, and any that ran out of memory. The references' had like inputs, and are left out with their warnings. The first steps were stopped after six on purpose, which the DFT code can call a failure.", "run_times": ["relaxations with a learned potential, and not DFT (231 atoms): 91 s on one shared H100.", "search for poses with the learned potential PET-MAD-S 1.6.0 and D3 (231 atoms): 3,940 s on 16 vCPUs (AMD EPYC).", "run in the DFT code that needed more memory, 9 runs: 30 to 638 s each on 8 vCPUs (AMD EPYC, Intel Xeon).", "r²SCAN+rVV10 first steps from several poses in the DFT code, 3 runs (231 atoms): 1,028 to 1,953 s each on 16 vCPUs (Intel Xeon).", "r²SCAN+rVV10 relaxation, 3 runs (231 atoms): 627 to 1,200 s each on 16 vCPUs (AMD EPYC, Intel Xeon).", "r²SCAN+rVV10 single point, 3 runs (231 atoms): 550 to 805 s each on 32 vCPUs (AMD EPYC, Intel Xeon).", "rev-vdW-DF2 relaxation (231 atoms): 2,200 s on 16 vCPUs (Intel Xeon).", "rev-vdW-DF2 single point (231 atoms): 383 s on 32 vCPUs (Intel Xeon).", "vdW-DF2 relaxation (231 atoms): 1,068 s on 16 vCPUs (AMD EPYC).", "vdW-DF2 single point (231 atoms): 160 s on 32 vCPUs (Intel Xeon).", "run in the DFT code that needed more memory: 967 s on 16 vCPUs (AMD EPYC)."]}